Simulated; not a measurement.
{"material": "amorphous Hf₇₇Ti₁₂Si₁₁ oxide", "nominal_atomic_percent": {"Hf": 25.67, "O": 66.67, "Si": 3.67, "Ti": 4.0}, "how_its_cells_were_made": "The learned potential PET-MAD-S 1.6 cooled 6 melts of about 100 atoms (starting temperature 4100 to 4500 K) at 91 to 98 K/ps, with its pressure corrected to DFT's, to 45% of their starting temperature, and then to 300 K in a few ps. VASP, in r²SCAN+rVV10 without spin, then relaxed each glass's atoms and volume at 0 K. Springs kept the hot anions from pairing. So fast a quench leaves more disorder than a real glass has, and the composition may really crystallise or unmix.", "cells": 6, "density": {"method": "The volume that VASP's r²SCAN+rVV10 gave after the learned potential's quench.", "known_error": "It was 4% from the measured density (root mean square) in 45 oxide glasses and dense films.", "g_per_cm3": 8.02}, "thermal_conductivity": {"method": "Calculated by the harmonic theory of Allen and Feldman, in r²SCAN+rVV10 without spin, by our plane-wave PAW DFT code. That relaxed each cell's atoms again at its volume, to 0.003 eV/Å, and found its force constants by perturbation theory, at 500 eV and Γ. They were interpolated to 4×4×4 wavevectors, with the long-ranged forces of the Born charges. A mode's diffusivity sums its couplings to the others by the heat flux, and we gave that sum's delta function a Gaussian's standard deviation of 1.1 to 1.2 meV, which is four spacings of the lower half of the modes. The modes have Bose–Einstein statistics, and the structure is frozen at every temperature. Anharmonicity, the long free paths of sound waves, any electrons' heat and a film's interfaces are left out.", "known_error": "It usually reads low, and it failed its check on films. For about 55 bulk oxide glasses at room temperature, it gave a median 0.8 of the measured value, and 0.65 to 1.1 for eight in ten. About a quarter of those were measured as diffusivities, which we multiplied by our own heat capacities. For 19 oxide and nitride films the median was 0.8 too, but that range was 0.5 to 1.6, and it predicted the changes between one laboratory's films no better than assuming none. In–Zn and In–Ga–Zn oxides read 0.45 to 0.75, and no oxide of Hf or Zr could be checked. Other temperatures are nearly unchecked, and the cold values can be much lower still, as Si₃N₄'s was at 100 K.", "numerical_tests": "In tests on three to fourteen oxide cells each, other k-points, a higher cutoff or HSE06 moved the value at 300 K by under 2%. Twice the atoms moved Al₂O₃'s by 2%, and SiO₂'s by −1 ± 8%. VASP's force constants, with our own sum, agreed within 3% in two cells.", "cautions": ["Some of these results are doubtful; see the notes after them."], "at_300_k_w_per_m_k": 0.801, "its_standard_error_over_the_cells": 0.01, "by_cell_at_300_k_w_per_m_k": {"1": 0.814, "2": 0.834, "3": 0.803, "4": 0.785, "5": 0.762, "6": 0.81}, "thermal_diffusivity_at_300_k_mm2_per_s": 0.325, "by_temperature_w_per_m_k": {"100 K": 0.39, "150 K": 0.539, "200 K": 0.654, "250 K": 0.739, "300 K": 0.801, "400 K": 0.881, "500 K": 0.926, "600 K": 0.954}, "notes_on_the_results": {"cautions": ["In cells 1, 5 and 6, some interpolated modes away from Γ are imaginary, and are left out."]}}, "minimum_thermal_conductivity": {"method": "Cahill and Pohl's formula, for comparison, with the speeds of sound from Voigt's averages of VASP's r²SCAN+rVV10 elastic constants. For those a learned potential proposed how the ions follow a strain.", "known_error": "For about 75 oxides and nitrides, the value at 300 K was a median 1.0 times the measured one, and 0.7 to 1.6 for eight in ten. Such cells' Young's moduli average about a fifth under the measured ones, so the speeds are probably a tenth low.", "longitudinal_and_transverse_speeds_km_per_s": [4.93, 2.54], "at_300_k_w_per_m_k": 0.94, "at_high_temperature_w_per_m_k": 1.0}, "thermodynamics": {"method": "Our harmonic sums over the same r²SCAN+rVV10 modes of our DFT code, at constant volume.", "known_error": "They weren't checked against measurements. They leave out anharmonicity, expansion, the glass transition and the configurational entropy.", "heat_capacity_j_per_g_k": {"100 K": 0.126, "150 K": 0.19, "200 K": 0.24, "250 K": 0.279, "300 K": 0.308, "400 K": 0.346, "500 K": 0.368, "600 K": 0.382}, "vibrational_entropy_at_300_k_j_per_k_and_mole_of_atoms": 19.3, "zero_point_energy_mev_per_atom": 72.6}, "vibrations": {"method": "Our sums over the same harmonic r²SCAN+rVV10 modes and Allen–Feldman diffusivities of our DFT code, with the cells pooled. A participation ratio is 1 where all atoms share a mode's energy equally.", "known_error": "They weren't checked against measurements. In four cells of various glasses, VASP's wavenumbers agreed within about 5 cm⁻¹ (root mean square). So small a cell describes the lowest band poorly, and overstates a localised mode's participation ratio.", "columns": ["per cent of the modes", "their mean diffusivity in mm²/s", "per cent of the conductivity at 300 K", "their mean participation ratio at Γ", "per cent of the infrared intensity at Γ, by the Born charges of every cell"], "by_wavenumber_per_cm": {"0 to 100": [9.1, 0.544, 20.6, 0.22, 0.9], "100 to 200": [18.1, 0.352, 25.7, 0.29, 4.3], "200 to 300": [14.8, 0.266, 14.6, 0.37, 14.2], "300 to 400": [13.5, 0.289, 13.0, 0.34, 20.8], "400 to 500": [13.1, 0.284, 10.7, 0.33, 19.0], "500 to 600": [11.6, 0.268, 7.6, 0.29, 16.2], "600 to 700": [7.5, 0.307, 4.6, 0.27, 8.4], "700 to 800": [5.6, 0.26, 2.3, 0.22, 5.2], "800 to 900": [3.4, 0.127, 0.5, 0.09, 4.4], "900 to 1000": [2.3, 0.105, 0.2, 0.06, 4.4], "1000 to 1100": [0.9, 0.084, 0.1, 0.03, 2.4]}}, "dielectric_response": {"method": "Perturbation theory in r²SCAN+rVV10 by our DFT code, on a shifted 2×2×2 mesh, with the ions' part from the harmonic modes at Γ. One soft mode can dominate that part in a cell, so these are medians over every cell.", "known_error": "These weren't themselves checked against measurements. In 356 oxide cells both constants were a median 2% above those of a method in VASP, whose static constant erred by about 25% against measured oxides. That one was 1.6 to 1.8 times too high for five of nine films with much La or Zr, and only 0.4 to 0.6 of the four highest measured constants, those of Nb₂O₅, SrTa₂O₆, LaLuO₃ and a bismuth borate.", "electronic_dielectric_constant": 4.28, "static_dielectric_constant": 19.2, "mean_born_charges_e": {"Hf": 5.02, "O": -2.4, "Si": 3.62, "Ti": 4.56}}, "run_times": ["r²SCAN+rVV10 relaxation, perturbation theory with a field and Allen–Feldman sums in our DFT code, 6 runs (99 to 102 atoms): 809 to 1,506 s each on 16 vCPUs (AMD EPYC)."]}